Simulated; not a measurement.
{"formula": "SiC", "space_group": "P6_3mc", "property": "point defect", "of": {"defect": "As on Si's site", "site": ["Si", "2b", "1/3", "2/3", 0.3751]}, "method": {"name": "HSE06 supercell at one k-point, with the atoms relaxed from where r²SCAN left them after a search in PBEsol, and corrected for its size, with r²SCAN's changes of energy in a larger supercell of 304 atoms", "program": "VASP 6.6.1, with our DFT code for the band gap and the permittivities, and pydefect 0.10.1 for the correction", "known_error": "Twenty donors' levels were 0.13 eV from measured ones on average, but the eight deeper than 0.1 eV were 0.3 off and the worst 1.2; those tests had no larger supercell and no relaxation in the hybrid."}, "notes": ["Only the nearest neighbours are listed, so longer bonds may be left out. An element's sites are numbered in the order in which the structure lists them.", "The remaining notes are on the crystal's structure and ground state.", "The gap in r²SCAN is typically 20 to 30% too narrow, by our tests."], "caution": "Some of these results are doubtful; see the notes after them.", "structure": {"cell": {"a": 3.079, "c": 20.137}, "sites": [["Si", "2a", 0, 0, 0], ["Si", "2b", "1/3", "2/3", 0.1249], ["Si", "2b", "1/3", "2/3", 0.3751], ["Si", "2b", "1/3", "2/3", 0.75], ["C", "2a", 0, 0, 0.0938], ["C", "2b", "1/3", "2/3", 0.2186], ["C", "2b", "1/3", "2/3", 0.4688], ["C", "2b", "1/3", "2/3", 0.844]], "relaxed_in": "r²SCAN", "starting_structure": "a measured one from the Crystallography Open Database"}, "values": {"host_band_gap_eV": 2.66, "stable_charges": [1, 0], "further_charges_may_be_stable": true, "transition_levels": [{"charges": "+1/0", "above_valence_band_eV": 2.6, "below_conduction_band_eV": 0.05, "kind": "shallow donor"}]}, "measured": ["Measured on SiC (4H, P63mc): defect level below the conduction band 66.8 meV (for As, donor, hexagonal site).", "Measured on SiC (4H, P63mc): defect level below the conduction band 67 meV, or 0.067 eV (for As, donor, hexagonal site, Hall effect).", "Measured on SiC (4H, P63mc): defect level below the conduction band 67 meV (for As, donor, hexagonal site, Hall effect).", "Measured on SiC (4H, P63mc): defect level below the conduction band 66.8 meV, or 0.0668 eV (for As, donor, hexagonal site)."], "ground_state": {"method": "r²SCAN", "program": "our DFT code", "energy_above_hull_meV_per_atom": 0, "magnetic_order": "none"}, "notes_on_the_results": {"notes": ["Charges from +1 to −1 were calculated, in a supercell of 144 atoms whose images lie 9.2 Å apart. There, at one mean-value k-point, away from Γ, VASP relaxed 27 defect structures with PBEsol, and then, with r²SCAN, the best at each charge that the defect held. A relaxation stops, often at its first step in the second functional, once it is predicted to gain under 4 meV more in the first or 8 meV in the second, and that gain is counted. One that runs out of steps may have up to 50 meV left. The size correction (after Kumagai and Oba) uses a static permittivity of 9.8 to 10.1 by axis. Each of three sites of Si had its own search through the charges. The numbers here are for the site Si3, on which the defect costs least in r²SCAN, to within 0.05 eV, at a charge of +1. Of the four sites that Si has, only three were calculated.", "VASP then relaxed the perfect cell and two of the defect's structures in HSE06, on the same lattice. The perfect cell's atoms hardly moved. The valence-band top is the perfect cell's highest level, moved by r²SCAN's step from its k-point to the true top, and the gap of 2.7 eV is HSE06's by our DFT code.", "With r²SCAN, VASP also relaxed the states that are stable or nearly so in a larger supercell, of 304 atoms whose images lie 13.4 Å apart, and corrected them likewise. That changed their energies by −0.03 eV at +1. HSE06 wasn't run in that cell, and its energies at those charges are given the same changes.", "As the Fermi level rises through the gap, the defect's charge goes from +1 to 0. (+1/0) is shallow: no deeper state of its electron was found, and a hydrogen-like model with a calculated band mass of 0.38 free-electron masses binds it by roughly 0.053 eV. No negative state was found to be stable in the gap.", "Counting from the valence-band top, the study from r²SCAN's energies, in the same gap, has (+1/0) shallow, about 0.053 eV from the conduction-band bottom by a hydrogen-like model.", "At a charge of +1, it has 4 C at 1.92 Å, where Si had 4 C at 1.89 Å.", "The defect's own relaxation in HSE06 gained 0.01 eV at +1 and 0.02 eV at 0.", "At a charge of −1 the extra electrons spread widely from each of the search's usual starting structures that settled in PBEsol, whose conduction band lies too low. So four distorted starting structures were relaxed again at a k-point where that band lies 0.39 eV higher. None gave a settled structure with those electrons localised in the gap. A DX centre isn't ruled out.", "The levels on the other sites are only for information, and are from r²SCAN's energies in the first supercell, counted from HSE06's valence-band top. On Si2 it costs 0.02 eV more in mid-gap, and has (+1/0) shallow, about 0.053 eV from the conduction-band bottom by a hydrogen-like model. On Si4 it costs 0.03 eV more in mid-gap, and has (+1/0) shallow, about 0.053 eV from the conduction-band bottom by a hydrogen-like model.", "A shallow level's depth isn't the hybrid's own, since the model takes its mass and permittivity from the study in r²SCAN. HSE06 often makes so wide a gap too narrow, by a few tenths of an eV or, in the widest, by over 2 eV, so levels may lie further from one edge or both than is given, and one just inside the true gap may be missed.", "The remaining notes are on the crystal's structure and ground state.", "One structure of this formula that might lie lower, SiC (a second form in space group R3m, with 98 atoms in its primitive cell), went uncalculated, so the energy above the hull may be too low."]}, "run_times": {"this_property": ["Our DFT code, r²SCAN single point (16 atoms, 128 k-points): 8 s on 4 vCPUs (AMD EPYC).", "Our DFT code, HSE06 single point (16 atoms, 128 k-points): 29 s on 16 vCPUs (AMD EPYC).", "Our DFT code, r²SCAN single point with band energies (16 atoms, 200 k-points, bands at 4 k-points): 8 s on 4 vCPUs (AMD EPYC).", "Our DFT code, r²SCAN DFPT Γ-point phonons, permittivity and Born charges with their ground state (16 atoms, 128 k-points, further k-points of its own for the field's response): 30 s on 16 vCPUs (AMD EPYC).", "pydefect, finite-size charge corrections, 29 runs: 2 to 4 s each on 4 vCPUs (AMD EPYC), summing to 98 s.", "Its runs, timed or not, include those on the perfect crystal, and the semilocal search for the defect's structures."]}}